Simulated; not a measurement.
{"formula": "AsPO4", "space_group": "P2_1/m", "property": "Bader charges", "method": {"name": "r²SCAN+rVV10, with Bader's analysis of the density", "program": "our DFT code", "known_error": "In our tests on over 100 crystals, our DFT code's and VASP's mean charges of an element differed by 0.01 e in the median, and by about 0.3 e at most, in perchlorates, where our DFT code's match a calculation with all the electrons."}, "notes": ["Sites are numbered by element in the order of the structure's list, and are given only where an element's atoms differ by 0.05 e or more.", "A Bader charge is not an oxidation state: in a salt it's usually smaller, and in an alloy it also counts how the atoms share the space.", "Our own script averages the atoms' charges, and gives any maximum of the density on a bond between two like atoms of a non-metal or metalloid to those atoms.", "The remaining notes are on the crystal's structure and ground state.", "The gap in r²SCAN+rVV10 is typically 20 to 30% too narrow, by our tests."], "values": {"mean_charges_e": {"As": 1.99, "P": 3.88, "O": -1.47}, "charges_of_unlike_sites_e": {"O1": -1.44, "O2": -1.44, "O3": -1.49}, "mean_basin_volumes_Å3": {"As": 14.3, "P": 2.8, "O": 14.6}}, "structure": {"cell": {"a": 4.553, "b": 6.55, "c": 5.065, "beta": 92.39}, "sites": [["As", "2e", 0.2092, 0.25, 0.2105], ["P", "2e", 0.717, 0.25, 0.6139], ["O", "2e", 0.3774, 0.25, 0.5465], ["O", "2e", 0.8421, 0.25, 0.3291], ["O", "4f", 0.1958, 0.5627, 0.2279]], "relaxed_in": "r²SCAN+rVV10", "starting_structure": "a calculated one from the Open Quantum Materials Database"}, "ground_state": {"method": "r²SCAN+rVV10", "program": "our DFT code", "energy_above_hull_meV_per_atom": 23, "magnetic_order": "none"}, "notes_on_the_results": {"notes": ["The remaining notes are on the crystal's structure and ground state.", "The crystal lies 23 meV per atom above another structure of this formula, a measured one (COD 9009805) in space group Pnma."]}, "run_times": {"this_property": ["Our DFT code, r²SCAN+rVV10 single point with Bader charges (12 atoms, 240 k-points): 10 s on 16 vCPUs (AMD EPYC)."]}}